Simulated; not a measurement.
{"formula": "C6H16Cl4CoN2", "space_group": "C2/c", "property": "effective masses", "method": {"name": "r²SCAN+rVV10 without spin–orbit coupling or phonons, as the bare bands' conductivity masses, averaged over each edge's carriers at 300 K", "program": "The DFT code and BoltzTraP2 26.3.1"}, "notes": ["A carrier's mass is the harmonic mean over directions.", "The distance to the next band is the least at one k-point, among the states within 0.1 eV of the edge.", "A density-of-states mass is that of one band with both spins which would hold as many carriers.", "The moments are held in their order, which a real crystal may have lost at 300 K. Another order, even of nearly the same energy, can halve or double a heavy mass.", "Values are capped at 50 mₑ. A heavier mass is only rough, and the interpolation's noise can make it far too light.", "Coordinates of k are in the reciprocal axes of the conventional cell.", "The remaining notes are on the crystal's structure and ground state.", "Without a U, the gap in r²SCAN+rVV10 of a compound with moments on an open d shell can be several times too narrow.", "r²SCAN+rVV10 can choose the wrong magnetic order, or give one to a crystal that really has none."], "caution": "Some of these results are doubtful; see the notes after them.", "structure": {"cell": {"a": 7.554, "b": 11.671, "c": 13.8, "beta": 95.82}, "sites": [["N", "8f", 0.0761, 0.0127, 0.4105], ["H", "8f", 0.0278, 0.0106, 0.6412], ["H", "8f", 0.0486, 0.2905, 0.0706], ["H", "8f", 0.0768, 0.2259, 0.3442], ["H", "8f", 0.1517, 0.1886, 0.1535], ["H", "8f", 0.1443, 0.1416, 0.5118], ["H", "8f", 0.1488, 0.1595, 0.9282], ["H", "8f", 0.1847, 0.0335, 0.3741], ["H", "8f", 0.2464, 0.0654, 0.0206], ["Co", "4e", 0, 0.5289, 0.25], ["C", "8f", 0.0285, 0.2106, 0.1088], ["C", "8f", 0.0253, 0.1172, 0.4644], ["C", "8f", 0.1242, 0.0871, 0.9749], ["Cl", "8f", 0.0509, 0.3673, 0.6182], ["Cl", "8f", 0.2467, 0.418, 0.2769]], "relaxed_in": "r²SCAN+rVV10", "starting_structure": "a measured one from the Crystallography Open Database"}, "values": {"electron_mass_mₑ": 37, "electron_masses_by_direction_mₑ": {"along a": 13, "normal to the ab plane": "over 50", "along b": "over 50"}, "electron_density_of_states_mass_mₑ": 14, "effective_density_of_conduction_states_at_300_K_per_cm3": 1.4e+21, "conduction_bottom_at": "zone-boundary point k = (0.5, 0.5, −0.5)", "distance_to_the_next_conduction_band_of_its_spin_eV": 0.0, "distance_to_the_conduction_bottom_of_the_other_spin_eV": 2.36, "hole_mass_mₑ": "over 50", "hole_masses_by_direction_mₑ": {"normal to the bc plane": "over 50", "along b": "over 50", "along c": "over 50"}, "hole_density_of_states_mass_mₑ": 19, "effective_density_of_valence_states_at_300_K_per_cm3": 2.2e+21, "valence_top_at": "zone-boundary point k = (0.5, 0.5, −0.5)", "distance_to_the_next_valence_band_of_its_spin_eV": 0.0, "distance_to_the_valence_top_of_the_other_spin_eV": 0.86}, "ground_state": {"method": "r²SCAN+rVV10", "program": "dft", "energy_above_hull_meV_per_atom": 73, "magnetic_order": "ferromagnetic", "kind_of_order_is_decided_in_this_method": false}, "notes_on_the_results": {"notes": ["Electrons, whose edge lies at the zone-boundary point k = (0.5, 0.5, −0.5): 13.0 mₑ along a, 330 normal to the ab plane and 1000 along b, with a harmonic mean of 37.0. Their density-of-states mass, that of one band with both spins which would hold as many carriers as all their valleys do, is 14.5 mₑ. At the edge's own wavevector, the next band of its spin lies 0.01 eV higher. Among the states within 0.1 eV of the edge, that vertical distance falls to zero. The other spin's edge lies about 2.36 eV higher.", "Holes, whose edge lies at the zone-boundary point k = (0.5, 0.5, −0.5): 82 mₑ normal to the bc plane, 160 along b and 230 along c, with a harmonic mean of 130. Their density-of-states mass, that of one band with both spins which would hold as many carriers as all their valleys do, is 19.5 mₑ. At the edge's own wavevector, the next band of its spin lies 0.02 eV lower. Among the states within 0.1 eV of the edge, that vertical distance falls to zero. The other spin's edge lies about 0.86 eV lower.", "HSE06 puts the valence top at zone-boundary point k = (0, 1, 0), so the holes' masses may differ from these.", "The gap of these bands, 2.22 eV, is well under HSE06's, 4.81, but HSE06 can overstate the gaps of such compounds, so either may be the nearer.", "The interpolation failed our checks on a uniform k-mesh of 108 points, so these masses are from one of 256, with any finer points near the band edges.", "The remaining notes are on the crystal's structure and ground state.", "The magnetic order is undecided, since the lowest states are too close to rank with confidence."], "on_the_method": {"known_error": "We have no test on magnets or on crystals of molecules or on bands as narrow as its electrons' and holes', whose masses depend strongly on the functional, and whose real carriers often hop as small polarons."}}, "run_times": {"this_property": ["r²SCAN+rVV10 single point with band energies, 8 runs (58 atoms, 108 k-points, spin-polarised): from 45 s (bands at 34 k-points) to 2.6 min (bands at 320 k-points) on 16 vCPUs, summing to 13 min.", "BoltzTraP2, band interpolation and Boltzmann transport, 2 runs (58 atoms, 10 bands): 4 s (34 irreducible k-points) and 4 s (217 irreducible k-points) on 4 vCPUs (AMD EPYC).", "Together these used 3.4 vCPU-hours."]}}